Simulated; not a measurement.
{"formula": "PdTcI6", "space_group": "C2/m", "property": "effective masses", "method": {"name": "r²SCAN+rVV10 without spin–orbit coupling or phonons, as the bare bands' conductivity masses, averaged over each edge's carriers at 300 K", "program": "The DFT code and BoltzTraP2 26.3.1", "known_error": "We have no test on magnets, whose masses depend strongly on the functional."}, "notes": ["A carrier's mass is the harmonic mean over directions.", "The distance to the next band is the least at one k-point, among the states within 0.1 eV of the edge.", "Spin–orbit coupling on its heavy atoms can change the masses markedly.", "The moments are held in their order, which a real crystal may have lost at 300 K. Another order, even of nearly the same energy, can halve or double a heavy mass.", "The remaining notes are on the crystal's structure and ground state.", "A non-collinear magnetic order, of which none was calculated, may be lower.", "Without a U, the gap in r²SCAN+rVV10 of a compound with moments on an open d shell can be several times too narrow.", "r²SCAN+rVV10 can choose the wrong magnetic order, or give one to a crystal that really has none."], "caution": "Some of these results are doubtful; see the notes after them.", "structure": {"cell": {"a": 7.191, "b": 11.561, "c": 7.241, "beta": 114.75}, "sites": [["Pd", "2a", 0, 0, 0], ["Tc", "2d", 0, 0.5, 0.5], ["I", "4i", 0.2791, 0, 0.7229], ["I", "8j", 0.2371, 0.1615, 0.2423]], "relaxed_in": "r²SCAN+rVV10", "starting_structure": "a calculated one from the Alexandria database"}, "values": {"electron_mass_mₑ": 1.2, "electron_masses_by_direction_mₑ": {"along [101]": 0.59, "along b": 1.3, "at 2° from [10−1]": 11}, "electron_density_of_states_mass_mₑ": 2.9, "effective_density_of_conduction_states_at_300_K_per_cm3": 1.3e+20, "distance_to_the_next_conduction_band_of_its_spin_eV": 0.06, "hole_mass_mₑ": 1.5, "hole_masses_by_direction_mₑ": {"at 6° from [101]": 0.55, "at 5° from [10−1]": 6.2, "along b": 12}, "hole_density_of_states_mass_mₑ": 3.4, "effective_density_of_valence_states_at_300_K_per_cm3": 1.6e+20, "distance_to_the_next_valence_band_of_its_spin_eV": 0.14}, "ground_state": {"method": "r²SCAN+rVV10", "program": "dft", "energy_above_hull_meV_per_atom": 37, "magnetic_order": "antiferromagnetic"}, "notes_on_the_results": {"notes": ["The gap of these bands, 0.47 eV, is well under HSE06's, 0.98, so their edges may be other states than the real ones, or have other shapes.", "The magnetic cell is twice as large as the crystal's primitive cell. That folds the bands, so the next band can be the same one, brought from another wavevector."]}, "run_times": {"this_property": ["r²SCAN+rVV10 single point with band energies, 6 runs (16 atoms, 90 k-points, spin-polarised): from 93 s (bands at 1 k-point) to 4.3 min (bands at 320 k-points) on 16 vCPUs (Intel Xeon), summing to 17 min.", "BoltzTraP2, band interpolation and Boltzmann transport (16 atoms, 16 bands, 557 irreducible k-points): 6 s on 4 vCPUs (Intel Xeon).", "Together these used 4.5 vCPU-hours."]}}